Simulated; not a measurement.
{"material": "amorphous C₈₁H₁₉ at 2.298 g/cm³", "family": "covalent amorphous films", "design": {"base": "C", "second": "H", "second_percent": 19, "third": null, "third_percent": 0, "fourth": null, "fourth_percent": 0, "packing": 75}, "nominal_atomic_percent": {"C": 81.0, "H": 19.0}, "method": "Learned potentials (NEPs) cooled 6 melts of about 116 atoms (starting temperature 4000 K) at 140 K/ps, at the design's density. Of several coolings of each, the amorphous one of lowest energy was annealed by the learned potential PET-MAD. The amorphous ones were 4 from NEP89. r²SCAN+rVV10 then relaxed each glass's atoms at 0 K. Springs hindered gas molecules from forming while it was hot, and where there is Si they also hinder any O from bonding to C or H. The density is an input. So fast a quench leaves far more dangling bonds than a real film has, and the composition may really crystallise or unmix. VASP then calculated the cells in r²SCAN+rVV10 at one k-point, without spin. A learned potential proposes how the ions follow a strain or a field, and directions in which it slides are pinned. That can leave one cell's modulus a fifth too high. The moduli are Voigt's averages, an upper bound. Neighbours are counted within 0.4 Å of the sum of their covalent radii but not across four-membered rings, and their means are over the atoms other than hydrogen. The mean bond length averages each kind of bond's median, and leaves out bonds to hydrogen. The formation energy is from the elements' crystals and molecules, with no correction. The electrons' responses are plain r²SCAN's. The spectrum is of independent electrons on a finer mesh, with the empty bands raised by HSE06's shift. The index is at 633 nm, from ε∞ in a finite field, with that spectrum's dispersion.", "check_against_measurements": {"summary": "Against measurements on deposited films, at their measured densities, this method's mean error, and its root-mean-square error in a change, were: Young's modulus 15% high and 31% (9 cases, and 4 with no value); index 31% high and 76% (10 cases, and 7 with no value); dielectric constant κ 4% low and 23% (13 cases, and 1 with no value). Over amorphous materials of all sorts, they were 1% high and 2% for 50 bond lengths, and 1% high and 13% for 53 coordination numbers. The index did no better than predicting no change. No formation energy or thermal conductivity was compared.", "properties": {"Young's modulus": {"bar": "missed, with an error in a change of 31%, against a bar of 22% and 143% for predicting no change", "least_change_taken_as_resolved": "37%"}, "dielectric constant κ": {"bar": "missed, with an error in a change of 23%, against a bar of 15% and 40% for predicting no change", "least_change_taken_as_resolved": "27%"}, "mean bond length": {"bar": "missed, with an error in a change of 2.7% among films, against a bar of 2% and 22% for predicting no change", "least_change_taken_as_resolved": "4%"}, "mean coordination number": {"bar": "missed, with an error in a change of 13% (15% among films), against a bar of 10% and 69% for predicting no change", "least_change_taken_as_resolved": "17%"}}, "failed": {"refractive index": "an error in a change of 76%, against a bar of 3.5% and 18% for predicting no change"}}, "density_g_per_cm3": {"mean": 2.298, "standard_error": 0.0, "cells": 4}, "youngs_modulus_gpa": {"mean": 298.518, "standard_error": 14.82, "cells": 4}, "mean_coordination": {"mean": 3.346, "standard_error": 0.045, "cells": 4}, "mean_bond_length_angstrom": {"mean": 1.476, "standard_error": 0.014, "cells": 4}, "formation_energy_ev_per_atom": {"mean": 0.425, "standard_error": 0.016, "cells": 4}, "pressure_gpa": {"mean": 3.525, "standard_error": 2.886, "cells": 4}, "neighbours": {"C": {"C": {"number": 3.112, "median_distance_angstrom": 1.476}, "H": {"number": 0.234, "median_distance_angstrom": 1.087}}, "H": {"C": {"number": 1.0, "median_distance_angstrom": 1.087}}}, "notes_on_the_results": {"remarks": ["2 of the 6 melts ended with crystallites or stacked layers, and are left out.", "Cell 1 gave no response to a field. The electrons didn't reach self-consistency.", "Cell 3 gave no response to a field. Its gap in r²SCAN is under 0.25 eV, which is too narrow for a finite field.", "HSE06's highest filled and lowest empty levels at Γ, which may be a defect's, lie 0.38, 0.56 eV apart in the cells. It puts the six levels on each side of the gap 0.54 eV further apart, on average, than r²SCAN does."]}, "run_times": ["melt and quenches on learned NEPs in LAMMPS, and an anneal on PET-MAD-S 1.6, 6 runs (115 to 116 atoms): 3,444 to 6,190 s each on 4 vCPUs (AMD EPYC, Intel Xeon).", "r²SCAN+rVV10 relaxation in VASP, 4 runs (116 atoms): 266 to 360 s each on 16 vCPUs (AMD EPYC, Intel Xeon).", "a step, with no result, 2 runs: 48 to 1,478 s each on 16 vCPUs (Intel Xeon).", "r²SCAN+rVV10 elastic constants in VASP, 4 runs (116 atoms): 489 to 666 s each on 16 vCPUs (AMD EPYC, Intel Xeon).", "HSE06 levels in VASP, 2 runs (116 atoms): 42 to 79 s each on 16 vCPUs (AMD EPYC, Intel Xeon).", "r²SCAN optical spectrum in VASP, 2 runs (116 atoms): 309 to 329 s each on 16 vCPUs (AMD EPYC)."]}